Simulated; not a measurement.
{"title": "The residual resistivity of CoSi2 (fluorite) with Ar on sites of Co, 2.9 for each 100 of all its sites, which is 9% of its Co sites", "composition, at.%": {"Co": 30.4, "Si": 66.7, "Ar": 2.9}, "the perfect crystal": "CoSi2 (fluorite), Fm-3m (225)", "series": ["The residual resistivity of CoSi2 (fluorite) with Ar on sites of Co", "The residual resistivity of CoSi2 (fluorite) with defects, about 3 for each 100 of all the crystal's sites", "The residual resistivity of silicides with Ar on sites of the other element, about 3 for each 100 of all the crystal's sites"], "method": "The Kubo–Greenwood formula, summed by our own script on the levels and velocities of plane-wave PAW DFT in VASP 6.6.1, in r²SCAN, PBEsol and LDA, all on structures that PBEsol relaxed at 400 eV on 2×2×2 k-points. Each method has one self-consistent run on each cell, on 8 other inequivalent k-points, at 400 eV, with a Gaussian smearing of 0.1 eV and the PBE PAW datasets Si, Ar and Co. These cells have no spin, since PBEsol, begun with parallel moments, had kept none over 0.15 μB by the end of its relaxation, though its iterations can lose weak ones. A periodic cell conducts perfectly by itself, so each one's conductivity, as a mean over directions, was summed with an added scattering rate η of 0.1 to 0.5 eV (a Lorentzian's half width), and fitted to 1/(ρ + aη) + cη. The result is the cells' mean ρ, and the extrapolation is our own. The atoms are at rest, so it leaves out phonons, as well as grain boundaries, surfaces, spin–orbit coupling and localisation beyond the cell.", "structures found by": "Three supercells of different shapes each had 69 Co and 138 Si sites. In each, 6 random Co atoms were replaced by Ar. Each cell was shaken and relaxed on the learned potential PET-MAD, and PBEsol then relaxed its atoms and its cell. The disorder is frozen in, and wasn't annealed. We didn't calculate whether the crystal would hold so much, or would hold it in this form, so a real film may instead have other defects, clusters or a second phase.", "our tests": "We compared about 680 of our results with about 3 defects for each 100 sites, in PBEsol, with the dilute limit by another method and program, which they needn't match exactly. In hosts with ample carriers, about 530 defects with no spin gave a median of 0.99 times that limit, with four fifths between 0.78 and 1.22 times, and all between 0.3 and 2.5. Another 70 weak scatterers, whose limit is under 5 µΩ·cm, gave 0.8 to 2.3 times, and 34 that were run with spin 0.2 to 1.9. In semimetals and other hosts with few carriers, 46 gave 0.1 to 3.3 times. That leaves out the cases that we call unresolved and ten whose guests lay in another place, and no larger amount was compared. The functionals share these errors, so their spread is no bound on them.", "lab check": "This method narrowly passed its lab check on crystals. r²SCAN (or PBEsol, for three with moments) was off by a factor of 1.32 on average, where our limit for passing is 1.35, against the measured residual resistivities of 21 crystals with 2 to 26% of vacancies or solutes. It gave 0.6 to 1.3 times the measured value, but 3.5 times for one nitride whose perfect crystal is unstable. It put in the right order all ten pairs that differ only in amount, and whose measured values differ by over 20%. None had interstitials or exchanged atoms, and none was of NiAl, TiN, Ru, Mo, Rh or Ir.", "doubts": ["Some of these results are doubtful; see the notes after them."], "results": {"r²SCAN": {"the residual resistivity, in µΩ·cm": 91.5, "the same from each cell alone, µΩ·cm": [92.7, 92.4, 89.3], "the same from η of 0.2 to 0.6 eV, µΩ·cm": 96.8, "the same for the perfect crystal, which should give zero, µΩ·cm": 0.3, "states at the Fermi level, per eV and atom": 0.24, "the perfect crystal's states there": 0.31}, "PBEsol": {"the residual resistivity, in µΩ·cm": 89.4, "the same from each cell alone, µΩ·cm": [90.6, 88.0, 89.5], "the same from η of 0.2 to 0.6 eV, µΩ·cm": 94.6, "the same for the perfect crystal, which should give zero, µΩ·cm": 0.4, "states at the Fermi level, per eV and atom": 0.26, "the perfect crystal's states there": 0.34}, "LDA": {"the residual resistivity, in µΩ·cm": 88.9, "the same from each cell alone, µΩ·cm": [89.7, 87.5, 89.5], "the same from η of 0.2 to 0.6 eV, µΩ·cm": 94.0, "the same for the perfect crystal, which should give zero, µΩ·cm": 0.4, "states at the Fermi level, per eV and atom": 0.27, "the perfect crystal's states there": 0.34}}, "the methods' range, as % of their mean": 3, "the resistivity over the number of defects for each 100 of all the sites, µΩ·cm": {"r²SCAN": 32, "PBEsol": 31, "LDA": 31}, "each element's rough share of the states at the Fermi level within the atoms' spheres, in r²SCAN, %": {"Co": 73, "Si": 26, "Ar": 1}, "the relaxed cells, in PBEsol": {"density, g/cm³": 4.78, "the perfect crystal's density, g/cm³": 5.09, "swelling over the perfect crystal with as many sites, % by volume (unsure by 0.5 points or more)": 5.0, "the largest principal strain of any cell against the perfect crystal, at equal volumes, % (unsure by up to 2 points)": 1.4, "rms move of the atoms from their sites, Å": 0.3, "shortest and typical distance from an atom of the first element to the nearest of the second, Å": {"Ar–Ar": [2.56, 4.93], "Ar–Co": [2.82, 3.4], "Ar–Si": [2.36, 2.56], "Co–Co": [3.2, 3.74], "Co–Si": [2.16, 2.23], "Si–Si": [2.26, 2.52]}}, "the first cell": {"vectors, Å": [[5.372, -8.068, 8.155], [-10.688, -8.093, -2.781], [8.043, -8.179, -10.974]], "atoms, Å": [["Si", 1.77, -14.54, -9.23], ["Si", 4.03, -12.07, -6.82], ["Si", 4.11, -12.1, -9.49], ["Si", 6.67, -9.46, -6.84], ["Si", 6.77, -9.44, -9.53], ["Si", -1.54, -14.61, -9.28], ["Si", 1.32, -17.5, -6.76], ["Si", 3.79, -14.6, -3.89], ["Si", 3.82, -14.58, -7.04], ["Si", 6.7, -12.11, -4.13], ["Si", 6.73, -12.08, -6.83], ["Si", -1.34, -17.55, -6.81], ["Si", -1.56, -17.8, -9.37], ["Si", 1.3, -14.84, -6.76], ["Si", 3.83, -17.8, -3.84], ["Si", 6.72, -14.84, -1.35], ["Si", 6.96, -14.63, -3.87], ["Si", 9.37, -12.18, -1.38], ["Si", 9.33, -12.2, -4.1], ["Si", 1.3, -17.56, -4.11], ["Si", 6.77, -17.49, -1.31], ["Si", 4.02, -6.79, -6.85], ["Si", 9.4, -14.86, -1.34], ["Si", 1.37, -20.25, -1.41], ["Si", 1.38, -20.31, -4.03], ["Si", 4.07, -17.52, -1.34], ["Si", -1.28, -12.12, -9.53], ["Si", 1.36, -9.46, -6.85], ["Si", -1.3, -14.87, -6.81], ["Si", 1.34, -12.13, -4.17], ["Si", 1.38, -12.11, -6.82], ["Si", 4.03, -9.46, -4.17], ["Si", 4.04, -9.45, -6.83], ["Si", -4.0, -14.87, -6.9], ["Si", -4.05, -14.9, -9.57], ["Si", -1.31, -12.16, -6.87], ["Si", 1.32, -14.89, -4.15], ["Si", 4.04, -12.16, -1.47], ["Si", 4.06, -12.1, -4.14], ["Si", 6.69, -9.49, -1.48], ["Si", 6.71, -9.47, -4.11], ["Si", -1.34, -14.86, -4.2], ["Si", 1.39, -17.59, -1.46], ["Si", 4.05, -14.86, 1.26], ["Si", 4.08, -14.89, -1.39], ["Si", 6.68, -12.19, 1.23], ["Si", 6.72, -12.18, -1.41], ["Si", -1.33, -17.6, -1.57], ["Si", -1.3, -17.63, -4.19], ["Si", 1.37, -14.88, -1.49], ["Si", 6.73, -14.85, 1.31], ["Si", -6.69, -12.29, -6.95], ["Si", 9.4, -12.21, 1.3], ["Si", -3.94, -9.5, -6.93], ["Si", -3.98, -12.22, -6.93], ["Si", -1.35, -9.47, -4.3], ["Si", -1.31, -9.48, -6.89], ["Si", 1.35, -6.82, -4.21], ["Si", -1.31, -12.19, -4.21], ["Si", 1.43, -9.47, -1.47], ["Si", 1.38, -9.48, -4.18], ["Si", 4.02, -6.81, -1.5], ["Si", 4.02, -6.83, -4.15], ["Si", -3.99, -12.22, -4.25], ["Si", -1.31, -14.94, -1.62], ["Si", 1.44, -12.28, 1.18], ["Si", 1.45, -12.25, -1.54], ["Si", 4.02, -9.49, 1.16], ["Si", 4.04, -9.47, -1.47], ["Si", -4.0, -14.95, -1.65], ["Si", -3.99, -14.9, -4.25], ["Si", -1.3, -12.27, -1.55], ["Si", 1.39, -14.87, 1.14], ["Si", 4.2, -11.98, 3.82], ["Si", 4.04, -12.15, 1.22], ["Si", 6.4, -9.8, 3.64], ["Si", 6.72, -9.52, 1.15], ["Si", -1.14, -14.7, 0.87], ["Si", 1.36, -4.18, -4.16], ["Si", -6.52, -9.77, -4.09], ["Si", -1.04, -17.87, 0.92], ["Si", -4.48, -7.18, -4.61], ["Si", -3.97, -9.59, -4.24], ["Si", -1.39, -6.48, -1.75], ["Si", -1.22, -6.88, -4.28], ["Si", 1.28, -4.21, -1.5], ["Si", -4.05, -12.17, -1.59], ["Si", -0.66, -10.16, 1.83], ["Si", -0.95, -9.87, -1.9], ["Si", 1.33, -6.76, 1.24], ["Si", 1.28, -6.8, -1.45], ["Si", -6.67, -12.25, -1.63], ["Si", -6.67, -12.33, -4.32], ["Si", -4.11, -9.51, -1.6], ["Si", -1.39, -12.25, 1.05], ["Si", 1.48, -9.29, 4.16], ["Si", 1.48, -9.39, 1.19], ["Si", 3.93, -6.91, 3.74], ["Si", 3.99, -6.78, 1.18], ["Si", -3.86, -12.05, 0.98], ["Si", -1.45, -14.67, 4.19], ["Si", -4.01, -3.79, -1.06], ["Si", 0.68, -11.44, 3.33], ["Si", 4.06, -9.41, 6.8], ["Si", 3.97, -9.4, 4.0], ["Si", -3.86, -14.56, 4.26], ["Si", -4.36, -14.55, 0.8], ["Si", -1.36, -12.19, 4.24], ["Si", 1.13, -1.63, -1.2], ["Si", -6.22, -6.55, -1.54], ["Si", -6.76, -9.66, -1.61], ["Si", 4.3, -15.06, -9.57], ["Si", -3.83, -7.1, -1.14], ["Si", 6.74, -12.13, -9.58], ["Si", -1.37, -3.99, -1.37], ["Si", -9.25, -9.61, -1.5], ["Si", -4.01, -9.44, 1.4], ["Si", 6.96, -14.66, -7.03], ["Si", -1.26, -6.51, 1.51], ["Si", 9.33, -12.26, -6.85], ["Si", 1.28, -4.11, 1.24], ["Si", 1.65, -17.85, -9.24], ["Si", 4.23, -20.34, -6.56], ["Si", 6.99, -17.74, -3.84], ["Si", -1.12, -9.61, 3.98], ["Si", 9.45, -14.84, -4.13], ["Si", 1.41, -6.68, 4.1], ["Si", 1.06, -19.96, -6.48], ["Si", -7.07, -11.78, 0.84], ["Si", 3.83, -17.94, -7.1], ["Si", 6.88, -20.23, -3.94], ["Si", 4.07, -9.44, -9.53], ["Si", 9.5, -17.46, -4.12], ["Si", 12.08, -14.87, -1.3], ["Si", 11.93, -15.1, -3.83], ["Si", 4.09, -20.25, -3.98], ["Si", -1.43, -14.74, -12.4], ["Si", 1.43, -12.09, -9.51], ["Ar", 0.24, -16.08, -10.63], ["Ar", 5.32, -16.22, -5.46], ["Ar", -2.76, -16.34, 2.29], ["Ar", 1.83, -13.3, 4.82], ["Ar", -1.68, -8.67, 0.0], ["Ar", -5.89, -13.02, 2.72], ["Co", 2.97, -13.66, -10.91], ["Co", 5.45, -10.74, -10.88], ["Co", -0.01, -18.88, -8.22], ["Co", 2.76, -16.23, -8.13], ["Co", 5.4, -13.47, -8.12], ["Co", 8.13, -10.82, -8.22], ["Co", 2.73, -18.93, -5.44], ["Co", 8.06, -13.55, -5.47], ["Co", 5.45, -18.86, -2.71], ["Co", 8.09, -16.17, -2.76], ["Co", 10.76, -13.55, -2.7], ["Co", -2.63, -13.58, -10.89], ["Co", -2.63, -16.22, -8.24], ["Co", 0.09, -13.5, -8.21], ["Co", 2.73, -10.78, -8.19], ["Co", 5.4, -8.14, -8.19], ["Co", 0.02, -16.22, -5.49], ["Co", 2.7, -13.5, -5.47], ["Co", 5.39, -10.81, -5.49], ["Co", 0.04, -18.95, -2.8], ["Co", 2.73, -16.22, -2.8], ["Co", 5.38, -13.53, -2.8], ["Co", 8.05, -10.85, -2.76], ["Co", 5.4, -16.19, -0.04], ["Co", 8.05, -13.52, -0.04], ["Co", -5.34, -13.56, -8.26], ["Co", -2.64, -10.83, -8.24], ["Co", -2.64, -13.52, -5.56], ["Co", 0.01, -10.8, -5.53], ["Co", 2.69, -8.13, -5.52], ["Co", -2.64, -16.27, -2.91], ["Co", 0.04, -13.54, -2.86], ["Co", 2.71, -10.8, -2.83], ["Co", 5.37, -8.14, -2.81], ["Co", 0.02, -16.25, -0.17], ["Co", 2.75, -13.56, -0.12], ["Co", 5.36, -10.83, -0.14], ["Co", 5.34, -13.49, 2.63], ["Co", 8.03, -10.86, 2.61], ["Co", -5.35, -10.87, -5.61], ["Co", -2.72, -8.1, -5.54], ["Co", -5.33, -13.55, -2.91], ["Co", -2.67, -10.82, -2.84], ["Co", 0.0, -8.14, -2.85], ["Co", 2.63, -5.5, -2.84], ["Co", -2.7, -13.57, -0.3], ["Co", 0.15, -10.98, -0.19], ["Co", 2.67, -8.08, -0.14], ["Co", -0.22, -13.58, 2.51], ["Co", 2.71, -10.77, 2.61], ["Co", 5.35, -8.2, 2.51], ["Co", 5.32, -10.77, 5.36], ["Co", -8.03, -10.99, -3.01], ["Co", -5.49, -8.18, -2.9], ["Co", -5.38, -10.7, -0.06], ["Co", -0.11, -5.45, -0.09], ["Co", -2.74, -10.93, 2.68], ["Co", 0.03, -8.01, 2.76], ["Co", 2.65, -5.37, 2.62], ["Co", 5.58, -21.54, -5.12], ["Co", 0.05, -10.67, 5.56], ["Co", 2.82, -7.96, 5.47], ["Co", -10.53, -8.06, -2.74]]}, "notes_on_the_results": {"doubts": ["In the relaxation up to 14 of a cell's atoms on sites moved by over 0.6 Å, so many of its defects may have changed their form, and the name says only how they began."]}, "run_times": ["relaxations with the learned potential PET-MAD, and not DFT, 4 runs (207 atoms): 48 to 148 s each on 4 vCPUs (AMD EPYC, Intel Xeon).", "PBEsol test for moments, in VASP, 4 runs (207 atoms): 1,357 to 2,095 s each on 32 vCPUs (AMD EPYC, Intel Xeon).", "PBEsol relaxation, in VASP, 6 runs (207 atoms): 356 to 6,554 s each on 32 vCPUs (AMD EPYC, Intel Xeon).", "r²SCAN single point with optical matrix elements, in VASP, 6 runs (207 atoms): 1,661 to 6,465 s each on 32 vCPUs (AMD EPYC, Intel Xeon).", "PBEsol single point with optical matrix elements, in VASP, 6 runs (207 atoms): 1,045 to 2,637 s each on 32 vCPUs (AMD EPYC, Intel Xeon).", "LDA single point with optical matrix elements, in VASP, 6 runs (207 atoms): 1,238 to 3,252 s each on 32 vCPUs (AMD EPYC, Intel Xeon)."]}